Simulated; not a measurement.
{"formula": "Pt2InSb", "space_group": "P-6m2", "property": "plasma frequency and Fermi velocity", "method": {"name": "r²SCAN", "program": "The DFT code and BoltzTraP2 26.3.1", "known_error": "In our tests on 28 metals, its plasma frequencies missed the measured ones by 13% in the median and were mostly too high, most of all in the magnets Fe and FeSn, at 1.7 and 2.6 times the measured."}, "notes": ["BoltzTraP2 interpolated the bands from 210 irreducible k-points. The sums over the Fermi surface are at 300 K, without spin–orbit coupling. The plasma frequency is Drude's, unscreened. All electrons are taken to have one mean free path λ, which isn't calculated. Correlations that make electrons heavier are left out."], "values": {"plasma_frequency_eV": 6.56, "rms_fermi_velocity_1e5_m_per_s": 9.61, "resistivity_times_mean_free_path_1e-16_ohm_m2": 11.3, "lowest_plasma_frequency_eV": 4.48, "highest_plasma_frequency_eV": 7.39, "resistivity_times_mean_free_path_along_best_axis_1e-16_ohm_m2": 8.94, "resistivity_times_mean_free_path_along_worst_axis_1e-16_ohm_m2": 23.4}, "structure": {"cell": {"a": 4.145, "c": 5.481}, "sites": [["Pt", "2g", 0, 0, 0.2514], ["In", "1c", "1/3", "2/3", 0], ["Sb", "1f", "2/3", "1/3", 0.5]], "relaxed_in": "r²SCAN", "starting_structure": "a calculated one, made by putting other elements into a structure from the Materials Project or the Crystallography Open Database and relaxing it with the learned potential PET-OMat"}, "ground_state": {"method": "r²SCAN", "program": "dft", "energy_above_hull_meV_per_atom": 0, "magnetic_order": "none"}, "notes_on_the_results": {"notes": ["The plasma frequency is 7.39 eV in the ab plane and 4.48 along c, with a root mean square of 6.56. On their own k-mesh, these sums have 0.36 states per eV and atom at the Fermi level.", "The resistivity times λ is 8.94 × 10⁻¹⁶ Ω m² in the ab plane and 23.4 along c, with a harmonic mean of 11.3."]}, "run_times": {"this_property": ["r²SCAN single point with band energies, 3 runs (4 atoms, 700 k-points): from 13 s (bands at 80 k-points) to 21 s (bands at 320 k-points) on 4 vCPUs (AMD EPYC), summing to 53 s.", "BoltzTraP2, band interpolation and Boltzmann transport, 2 runs (4 atoms, 4 bands): 8 s (80 irreducible k-points) and 12 s (210 irreducible k-points) on 4 vCPUs (Intel Xeon).", "Together these used 4.9 vCPU-minutes."]}}